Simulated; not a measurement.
{"conductor": "Al3Lu (L12)", "fault": "superlattice extrinsic stacking fault on (1 1 1), with the vector 1/3[-1 -1 2] on each of two planes", "series": ["Planar faults in Al3Lu (L12)"], "method_of_the_energies": "Plane-wave PAW DFT in our DFT code, at 0 K, without vibrations or spin–orbit coupling. The periodic cell has 80 atoms, and two faults about 24 Å apart, which an inversion makes alike. r²SCAN relaxed its atoms (to 0.015 eV/Å, on a coarser mesh, and without the program's test for saddles) and its third vector. The energies are single points on a mesh of 202 k-points in the whole zone, in a single layer along the normal, with a Gaussian smearing of 0.15 eV extrapolated to none, and with the search for lower electronic states on. Those in PBEsol and RPBE are on r²SCAN's structures, scaled evenly to each method's own bulk volume. The plane waves fade out smoothly around 450 eV in r²SCAN, 450 eV in PBEsol and 450 eV in RPBE. The fault's energy is the excess over the perfect crystal, on the same k-points in the plane, so that much of their error cancels.", "method_of_the_resistance": "Landauer transmission at zero bias between two semi-infinite perfect crystals, from plane-wave PAW DFT in our DFT code, in r²SCAN, PBEsol and LAK (the meta-GGA of Lebeda, Aschebrock and Kümmel), all on one structure. The junction's potential comes from a slab of 92 atoms, with about 15 Å or more of each crystal, k-points that span 38 Å or more, a Gaussian smearing of 0.1 eV and no search for lower electronic states. The program then solved that slab again with Fermi–Dirac occupations at 300 K, on k-points that it chose for an error of 2% in the resistance (484 inequivalent ones in r²SCAN, where the table of runs counts the first run's). Each crystal's potential comes from a bulk run of its own. The plane waves fade out smoothly around 300 eV in r²SCAN, 300 eV in PBEsol and 570 eV in LAK. The conductance per area, G, is averaged over the electrons' energies at 300 K, with the atoms at rest, and is summed over 1,103 inequivalent k-points in r²SCAN, which the program refined. With G₁ and G₂ the perfect crystals' ballistic conductances, the specific resistance is 1/G − (1/G₁ + 1/G₂)/2, a formula that takes the arriving electrons' directions to be randomised. 1 fΩ m² is 10⁻¹⁵ Ω m². The junction is one fault of the periodic cell, cut midway to the next on each side, and not relaxed again.", "structure_found_by": "The crystal above each of two neighbouring planes was moved by the vector. r²SCAN relaxed that from a shaken start, in its smallest repeat. So it's the sharp fault, with no search for a wider or rebuilt one.", "tests": "For four faults in Cu, Ru and NiAl, a cell about 1.5 times as long, on finer meshes, changed the energy by under 1% and the resistance by under 3%. On 15 ordered grain boundaries in 11 conductors, 25 Å of each crystal in the slab changed the resistance by at most 0.5%. As a second code, SIESTA with TBtrans repeated 21 of our smaller general boundaries and faults in PBEsol, on the same structures and by the same formula. Of those, 9 had guests, and all were drawn at random. Our DFT code's whole resistance differed from SIESTA's by a median 0.9%, and by at most 19%.", "lab_check": "We found no usable measurement of the resistance of a boundary or fault in such a compound. On elemental metals' clean boundaries this method missed its lab check, as in earlier studies, since real polycrystals resisted up to several times as much. These energies haven't been compared with measurements.", "geometry": {"r²SCAN_lattice_constants_A": [4.16, 4.16, 4.16], "further_slide_as_it_relaxed_A": 0.0}, "energy_J_m2": {"r²SCAN": 0.073, "PBEsol": 0.098, "RPBE": 0.045}, "resistance": {"r²SCAN": {"specific_resistance_fOhm_m2": 0.831, "conductance_per_fOhm_m2": 0.3739, "perfect_crystal's_ballistic_conductance_per_fOhm_m2": 0.543, "percent_of_channels_reflected": 31.1, "program's_estimate_of_the_k_sum's_error_in_the_conductance_percent": 0.9}, "PBEsol": {"specific_resistance_fOhm_m2": 0.924, "conductance_per_fOhm_m2": 0.3765, "perfect_crystal's_ballistic_conductance_per_fOhm_m2": 0.577, "percent_of_channels_reflected": 34.8, "program's_estimate_of_the_k_sum's_error_in_the_conductance_percent": 1.1}, "LAK": {"specific_resistance_fOhm_m2": 0.811, "conductance_per_fOhm_m2": 0.3752, "perfect_crystal's_ballistic_conductance_per_fOhm_m2": 0.539, "percent_of_channels_reflected": 30.4, "program's_estimate_of_the_k_sum's_error_in_the_conductance_percent": 1.3}}, "its_range_across_methods_as_percent_of_their_mean": 13.2, "resistivity_that_one_such_fault_across_a_line_every_10_nm_would_add_uOhm_cm": {"r²SCAN": 8.31, "PBEsol": 9.24, "LAK": 8.11}, "copper_by_the_same_methods": {"of": "the mean of six asymmetric high-angle grain boundaries", "specific_resistance_fOhm_m2": {"r²SCAN": 0.185, "PBEsol": 0.184, "LAK": 0.19}, "this_one's_over_that": {"r²SCAN": 4.5, "PBEsol": 5.0, "LAK": 4.3}}, "the_fault": {"about": "In r²SCAN, against the perfect crystal with as many atoms. An atom is disturbed if its dozen or so nearest neighbours lie, as a root mean square, over 0.29 Å from their places on either side, where one of the wrong element counts as missing.", "repeat's_area_A2": 30.0, "excess_volume_A3_per_A2": -0.13, "disturbed_atoms_per_nm2": 40.0, "thickness_of_their_layer_A": 4.7, "change_in_pairs_within_3.55_A_per_nm2": {"Al–Al": 0.0, "Al–Lu": 0.0, "Lu–Lu": 0.0}, "shortest_distances_A": {"Al–Al": {"here": 2.73, "in_the_bulk": 2.94}, "Al–Lu": {"here": 2.91, "in_the_bulk": 2.94}, "Lu–Lu": {"here": 4.13, "in_the_bulk": 4.16}}, "roomiest_hole's_distance_to_its_atoms_A": {"here": 2.08, "in_the_bulk": 2.08}}, "structure": {"repeat_in_the_plane_A": [[5.883, 0.0, 0.0], [2.9415, 5.0948, 0.0]], "lower_crystal": {"fills_the_heights_below_A": -1.201, "vectors_A": [[-2.9415, -5.0948, 0.0], [2.9415, -5.0948, 0.0], [0.0, -3.3965, 2.4017]], "atoms_A": [["Lu", 0.0, 3.397, -2.402], ["Al", 1.471, 2.547, 0.0], ["Al", -1.471, 2.547, 0.0], ["Al", 0.0, 5.095, 0.0]]}, "atoms_between_A": [["Al", 1.471, 2.547, 0.0], ["Al", 4.412, 2.547, 0.0], ["Al", 2.942, 0.0, 0.0], ["Lu", 0.0, 0.0, 0.0], ["Al", 4.412, 4.247, 2.402], ["Al", 7.355, 4.247, 2.402], ["Al", 5.883, 1.698, 2.402], ["Lu", 2.942, 1.699, 2.402], ["Lu", 5.884, 3.397, 4.807], ["Al", 4.415, 0.849, 4.808], ["Al", 2.942, 3.399, 4.808], ["Al", 1.47, 0.849, 4.808], ["Al", 4.416, 2.55, 7.196], ["Al", 2.942, -0.003, 7.196], ["Al", 1.468, 2.55, 7.196], ["Lu", 0.001, 0.001, 7.228], ["Al", 4.519, 4.186, 9.576], ["Al", 7.25, 4.186, 9.577], ["Al", 5.884, 1.82, 9.576], ["Lu", 2.942, 1.699, 9.577], ["Al", 1.473, 2.548, 11.941], ["Al", 4.414, 2.548, 11.942], ["Al", 2.943, 0.001, 11.941], ["Lu", 0.002, 0.001, 11.941], ["Al", 1.579, 0.91, 14.306], ["Al", 2.944, 3.276, 14.306], ["Lu", 5.886, 3.397, 14.306], ["Al", 4.31, 0.911, 14.307], ["Lu", 0.003, 0.001, 16.654], ["Al", 1.477, 2.546, 16.686], ["Al", 4.412, 2.547, 16.687], ["Al", 2.944, 0.005, 16.686], ["Al", 4.414, 4.248, 19.075], ["Al", 7.358, 4.248, 19.074], ["Al", 5.886, 1.697, 19.075], ["Lu", 2.945, 1.699, 19.076], ["Al", 4.417, 0.85, 21.481], ["Al", 1.474, 0.85, 21.481], ["Al", 2.945, 3.399, 21.481], ["Lu", 5.886, 3.398, 21.481], ["Al", 1.475, 2.549, 23.883], ["Al", 4.417, 2.549, 23.883], ["Al", 2.946, 0.002, 23.883], ["Lu", 0.004, 0.002, 23.883]], "upper_crystal": {"fills_the_heights_above_A": 25.084, "vectors_A": [[-2.9415, -5.0948, 0.0], [2.9415, -5.0948, 0.0], [0.0, -3.3965, 2.4017]], "atoms_A": [["Lu", 0.004, 3.398, 21.481], ["Al", 1.475, 2.549, 23.883], ["Al", -1.466, 2.549, 23.883], ["Al", 0.004, 5.097, 23.883]]}}, "run_times": ["r²SCAN relaxation of the bulk, in our DFT code (4 atoms): 10 s on one H100.", "r²SCAN relaxation of the faulted cell, in our DFT code (80 atoms): 335 s on 16 vCPUs (Intel Xeon).", "r²SCAN single points of the grains' perfect crystals, in our DFT code, 2 runs (4 atoms): 9 to 160 s each on 16 vCPUs (AMD EPYC 9R45, Intel Xeon 6975P-C).", "r²SCAN single point of the bicrystal, in our DFT code (80 atoms): 700 s on 32 vCPUs (AMD EPYC 9755).", "PBEsol relaxation of the bulk, in our DFT code (4 atoms): 11 s on 16 vCPUs (Intel Xeon).", "PBEsol single point of the bicrystal, in our DFT code (80 atoms): 212 s on 32 vCPUs (AMD EPYC).", "PBEsol single points of the grains' perfect crystals, in our DFT code (4 atoms): 99 s on 16 vCPUs (Intel Xeon 6975P-C).", "RPBE relaxation of the bulk, in our DFT code (4 atoms): 8 s on 16 vCPUs (AMD EPYC).", "RPBE single point of the bicrystal, in our DFT code (80 atoms): 329 s on 32 vCPUs (Intel Xeon).", "RPBE single points of the grains' perfect crystals, in our DFT code (4 atoms): 185 s on 16 vCPUs (Intel Xeon Platinum 8259CL).", "r²SCAN transmission in our DFT code (92 atoms): 138 s on one H100.", "PBEsol transmission in our DFT code (92 atoms): 130 s on one H100.", "LAK transmission in our DFT code (92 atoms): 528 s on one H100."]}